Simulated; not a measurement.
{"formula": "ScHfRuIr", "space_group": "F-43m", "property": "Bader charges", "method": {"name": "r²SCAN, with Bader's analysis of the density", "program": "our DFT code", "known_error": "In our tests on over 100 crystals, our DFT code's and VASP's mean charges of an element differed by 0.01 e in the median, and by about 0.3 e at most, in perchlorates, where our DFT code's match a calculation with all the electrons."}, "notes": ["A Bader charge is not an oxidation state: in a salt it's usually smaller, and in an alloy it also counts how the atoms share the space.", "Our own script averages the atoms' charges, and gives any maximum of the density on a bond between two like atoms of a non-metal or metalloid to those atoms.", "Electrons between the atoms, as in an electride, count as an atom's unless the density has a maximum there.", "The values leave out spin–orbit coupling."], "structure": {"cell": {"a": 6.445}, "sites": [["Sc", "4a", 0, 0, 0], ["Hf", "4b", 0.5, 0.5, 0.5], ["Ru", "4c", 0.25, 0.25, 0.25], ["Ir", "4d", 0.75, 0.75, 0.75]], "relaxed_in": "r²SCAN", "starting_structure": "a calculated one from the Alexandria database"}, "values": {"mean_charges_e": {"Sc": 1.6, "Hf": 1.68, "Ru": -1.24, "Ir": -2.04}, "mean_basin_volumes_Å3": {"Sc": 9.5, "Hf": 12.6, "Ru": 20.6, "Ir": 24.2}}, "ground_state": {"method": "r²SCAN", "program": "our DFT code", "energy_above_hull_meV_per_atom": 0, "magnetic_order": "none"}, "run_times": {"this_property": ["Our DFT code, r²SCAN single point with Bader charges (4 atoms, 15×15×15 k-mesh): 16 s on 4 vCPUs (AMD EPYC)."]}}